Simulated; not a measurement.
{"formula": "V2OF5", "space_group": "C2", "property": "magnetic ground state among collinear orders", "method": {"name": "r²SCAN+U (U = 1 eV on V)", "program": "dft", "known_error": "On oxides and halides with a U in our tests, it told rightly whether a magnet has a net moment or is an antiferromagnet in 158 of 184, missed measured ordered moments by 0.3 μB on average, and gave an order to 10 of 11 that really have none. Its competing phases and elements may have used any of our builds. Put on one zero, their energies agreed within 0.13 meV per atom in nine of ten, but about one magnetic run in fifty ended in another state."}, "notes": ["The moments are spins alone, and a site's is that within a sphere whose radius is about 0.4 of its atom's shortest bond.", "A label such as V1 counts that element's sites, in the structure's order.", "In our tests on five chlorides and bromides, the gap in r²SCAN with a U was up to 1.5 eV too narrow. We have tested no fluoride, whose gap may be several eV too narrow."], "caution": "Some of these results are doubtful; see the notes after them.", "values": {"magnetic_order": "ferromagnetic", "kind_of_order_is_decided_in_this_method": false, "net_moment_μB_per_formula_unit": 3.0, "magnetisation_T": 0.35, "site_moments_μB": {"V1": 0.89, "V2": 1.44, "O": -0.18}, "list_of_orders": [{"order": "parallel spins", "energy_meV_per_magnetic_atom": 0}, {"order": "spins opposed in none of the V1–V2 pairs at 3.49 Å, all of the V1–V1 pairs at 3.64 Å, none of the V1–V2 pairs at 3.68 Å, none at 3.74 Å and none of the V2–V2 pairs at 3.74 Å", "energy_meV_per_magnetic_atom": 0.8}, {"order": "spins opposed in none of the V1–V2 pairs at 3.49 Å, none of the V1–V1 pairs at 3.64 Å, none of the V1–V2 pairs at 3.68 Å, none at 3.74 Å and all of the V2–V2 pairs at 3.74 Å", "energy_meV_per_magnetic_atom": 2.2}, {"order": "spins opposed in all of the V1–V2 pairs at 3.49 Å, all of the V1–V1 pairs at 3.64 Å, all of the V1–V2 pairs at 3.68 Å, all at 3.74 Å and all of the V2–V2 pairs at 3.74 Å", "energy_meV_per_magnetic_atom": 66}]}, "structure": {"cell": {"a": 8.891, "b": 5.13, "c": 9.35, "beta": 108.95}, "sites": [["V", "4c", 0.1112, 0, 0.3672], ["V", "4c", 0.1231, 0.5261, 0.871], ["O", "4c", 0.0324, 0.821, 0.7441], ["F", "2a", 0, 0.6165, 0], ["F", "2b", 0, 0.1281, 0.5], ["F", "4c", 0.0532, 0.3207, 0.2491], ["F", "4c", 0.2003, 0.2088, -0.0014], ["F", "4c", 0.2089, 0.7309, 0.5097], ["F", "4c", 0.2418, 0.4189, 0.7443]], "relaxed_in": "r²SCAN+U (U = 1 eV on V)", "starting_structure": "a calculated one from the Alexandria database"}, "ground_state": {"method": "r²SCAN+U", "program": "dft", "energy_above_hull_meV_per_atom": 0}, "notes_on_the_results": {"notes": ["By their coarse meshes of k-points, the list's energies can be several meV off.", "The magnetic order is undecided, since the lowest states are too close to rank with confidence. The values are for one of them. The pairs that O or F bridges at over 140° are V–O–V at 3.49 Å (156°); and V–F–V at 3.64 to 3.85 Å (140 to 156°).", "This is the lowest state found from 19 collinear starts. The list's distances and energies, per V, are from rougher runs with fewer k-points, on the structure relaxed from parallel spins. In the rougher runs, an opposed order at +2.2 meV per V has a gap in r²SCAN+U that is 0.21 eV wider than parallel spins'. The list leaves out further states, from +2.4 up.", "The electrons with a U may settle in several states, and this is the lowest that a search found in this cell."]}}